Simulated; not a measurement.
{"series": "Permittivity and gap: rutile TiO₂ with n times 2 Al for Ti and 1 O vacancy, in the lowest arrangement found, as a (110) film clamped to the lattice of RuO₂", "what_changes": "the share", "about": "These values are gathered from the members' own records, and the series may have further members that aren't given here. A pair of members is compared in the methods that have both. The methods disagree on it if two put it in opposite orders, each by more than any stated margin, and it's otherwise too close to tell if one is within that margin. Signs are counted likewise. A percentage is null where the mean size is within the margin. Agreement between methods doesn't show that they're right.", "quantities": [{"quantity": "1000 over the static permittivity normal to the film", "methods_and_checks": [{"for": ["n = 0"], "about": "DFT in VASP at 0 K, in small ordered cells, from structures that the learned potential PET-MAD proposed. Each functional has its own relaxations. A ferroelectric cell's permittivity is that of one frozen domain. So a dopant or strain that makes it more polar can lower it here, and yet raise it at room temperature, by bringing the Curie point nearer. No such permittivity has a check against measurements. Of the checks against measurements that bear on such cells, r²SCAN+rVV10 passed 1 and missed 3, as the members' records say. Undoped rutile TiO₂ is much too soft here. Its permittivity in r²SCAN+rVV10 is about 270 along a and 440 along c, against a measured 90 and 167 at room temperature, and 115 and 251 at 4 K (Samara and Peercy). So it probably turns polar too readily with strain or dopants. In PBEsol even the stress-free crystal distorts, by its vibration at (½, ½, ¼), which the real one doesn't."}, {"for": ["n = 1 in 16 formula units, Ti₁₄Al₂O₃₁", "n = 1 in 8 formula units, Ti₆Al₂O₁₅"], "about": "DFT in VASP at 0 K, in small ordered cells, from structures that the learned potential PET-MAD proposed. Each functional has its own relaxations. A ferroelectric cell's permittivity is that of one frozen domain. So a dopant or strain that makes it more polar can lower it here, and yet raise it at room temperature, by bringing the Curie point nearer. No such permittivity has a check against measurements. Of the checks against measurements that bear on such cells, r²SCAN+rVV10 passed 1 and missed 4, as the members' records say. It missed the check of changes with doping and alloying. A doped cell is one arrangement in one shape of cell, either of which can decide the sign of a change. Undoped rutile TiO₂ is much too soft here. Its permittivity in r²SCAN+rVV10 is about 270 along a and 440 along c, against a measured 90 and 167 at room temperature, and 115 and 251 at 4 K (Samara and Peercy). So it probably turns polar too readily with strain or dopants. In PBEsol even the stress-free crystal distorts, by its vibration at (½, ½, ¼), which the real one doesn't."}], "members": [{"member": "n = 0", "note": "By formal charges, its ions' shifts give a polarisation in µC/cm² of 30.6 in r²SCAN+rVV10, 35.1 in PBEsol and 29.3 in the LDA. Its own record lists a doubt.", "r²SCAN+rVV10": 5.8, "PBEsol": 7.0, "LDA": 6.3}, {"member": "n = 1 in 16 formula units, Ti₁₄Al₂O₃₁", "note": "By formal charges, its ions' shifts give a polarisation in µC/cm² of 21.1 in r²SCAN+rVV10, 23.2 in PBEsol and 20.8 in the LDA. Its own record lists a doubt.", "r²SCAN+rVV10": 15.7, "PBEsol": 15.9, "LDA": 16.3}, {"member": "n = 1 in 8 formula units, Ti₆Al₂O₁₅", "note": "As the cell repeats, its added Al atoms form endless sheets of sites under 4.7 Å apart. By formal charges, its ions' shifts give a polarisation in µC/cm² of 17.8 in r²SCAN+rVV10, 18.8 in PBEsol and 17 in the LDA. Since the film keeps the shear of its dopants' order, lengths in its plane differ by up to 1.5% in r²SCAN+rVV10 from those of an unsheared film on that electrode, whose permittivity could differ by tens of percent. Its own record lists a doubt.", "r²SCAN+rVV10": 31.6, "PBEsol": 33.0, "LDA": 30.3}], "agreement": {"margin": 0.5, "all methods": {"on_each_member's_sign": {"agree": 3, "disagree": 0}, "on_each_pair's_order": {"agree": 3, "disagree": 0}}, "PBEsol against r²SCAN+rVV10": {"on_each_member's_sign": {"agree": 3, "disagree": 0}, "on_each_pair's_order": {"agree": 3, "disagree": 0}, "mean_difference": 0.933, "mean_absolute_difference_as_percent_of_the_mean_size": 5.3, "mean_absolute_difference_in_changes_between_members_as_percent_of_their_mean_size": 4.7}, "LDA against r²SCAN+rVV10": {"on_each_member's_sign": {"agree": 3, "disagree": 0}, "on_each_pair's_order": {"agree": 3, "disagree": 0}, "mean_difference": -0.0667, "mean_absolute_difference_as_percent_of_the_mean_size": 4.5, "mean_absolute_difference_in_changes_between_members_as_percent_of_their_mean_size": 7.4}}}, {"quantity": "1000 over the mean static permittivity", "methods_and_checks": [{"for": ["n = 0"], "about": "DFT in VASP at 0 K, in small ordered cells, from structures that the learned potential PET-MAD proposed. Each functional has its own relaxations. A ferroelectric cell's permittivity is that of one frozen domain. So a dopant or strain that makes it more polar can lower it here, and yet raise it at room temperature, by bringing the Curie point nearer. No such permittivity has a check against measurements. Of the checks against measurements that bear on such cells, r²SCAN+rVV10 passed 1 and missed 3, as the members' records say. Undoped rutile TiO₂ is much too soft here. Its permittivity in r²SCAN+rVV10 is about 270 along a and 440 along c, against a measured 90 and 167 at room temperature, and 115 and 251 at 4 K (Samara and Peercy). So it probably turns polar too readily with strain or dopants. In PBEsol even the stress-free crystal distorts, by its vibration at (½, ½, ¼), which the real one doesn't."}, {"for": ["n = 1 in 16 formula units, Ti₁₄Al₂O₃₁", "n = 1 in 8 formula units, Ti₆Al₂O₁₅"], "about": "DFT in VASP at 0 K, in small ordered cells, from structures that the learned potential PET-MAD proposed. Each functional has its own relaxations. A ferroelectric cell's permittivity is that of one frozen domain. So a dopant or strain that makes it more polar can lower it here, and yet raise it at room temperature, by bringing the Curie point nearer. No such permittivity has a check against measurements. Of the checks against measurements that bear on such cells, r²SCAN+rVV10 passed 1 and missed 4, as the members' records say. It missed the check of changes with doping and alloying. A doped cell is one arrangement in one shape of cell, either of which can decide the sign of a change. Undoped rutile TiO₂ is much too soft here. Its permittivity in r²SCAN+rVV10 is about 270 along a and 440 along c, against a measured 90 and 167 at room temperature, and 115 and 251 at 4 K (Samara and Peercy). So it probably turns polar too readily with strain or dopants. In PBEsol even the stress-free crystal distorts, by its vibration at (½, ½, ¼), which the real one doesn't."}], "members": [{"member": "n = 0", "note": "By formal charges, its ions' shifts give a polarisation in µC/cm² of 30.6 in r²SCAN+rVV10, 35.1 in PBEsol and 29.3 in the LDA. Its own record lists a doubt.", "r²SCAN+rVV10": 8.3, "PBEsol": 10.2, "LDA": 8.4}, {"member": "n = 1 in 16 formula units, Ti₁₄Al₂O₃₁", "note": "By formal charges, its ions' shifts give a polarisation in µC/cm² of 21.1 in r²SCAN+rVV10, 23.2 in PBEsol and 20.8 in the LDA. Its own record lists a doubt.", "r²SCAN+rVV10": 14.5, "PBEsol": 14.1, "LDA": 14.1}, {"member": "n = 1 in 8 formula units, Ti₆Al₂O₁₅", "note": "As the cell repeats, its added Al atoms form endless sheets of sites under 4.7 Å apart. By formal charges, its ions' shifts give a polarisation in µC/cm² of 17.8 in r²SCAN+rVV10, 18.8 in PBEsol and 17 in the LDA. Since the film keeps the shear of its dopants' order, lengths in its plane differ by up to 1.5% in r²SCAN+rVV10 from those of an unsheared film on that electrode, whose permittivity could differ by tens of percent. Its own record lists a doubt.", "r²SCAN+rVV10": 23.7, "PBEsol": 23.3, "LDA": 21.5}], "agreement": {"margin": 0.4, "all methods": {"on_each_member's_sign": {"agree": 3, "disagree": 0}, "on_each_pair's_order": {"agree": 3, "disagree": 0}}, "PBEsol against r²SCAN+rVV10": {"on_each_member's_sign": {"agree": 3, "disagree": 0}, "on_each_pair's_order": {"agree": 3, "disagree": 0}, "mean_difference": 0.367, "mean_absolute_difference_as_percent_of_the_mean_size": 5.8, "mean_absolute_difference_in_changes_between_members_as_percent_of_their_mean_size": 14.9}, "LDA against r²SCAN+rVV10": {"on_each_member's_sign": {"agree": 3, "disagree": 0}, "on_each_pair's_order": {"agree": 3, "disagree": 0}, "mean_difference": -0.833, "mean_absolute_difference_as_percent_of_the_mean_size": 5.8, "mean_absolute_difference_in_changes_between_members_as_percent_of_their_mean_size": 14.9}}}, {"quantity": "the permittivity between fields of ±1 MV/cm normal to the film", "methods_and_checks": [{"for": ["n = 0"], "about": "DFT in VASP at 0 K, in small ordered cells, from structures that the learned potential PET-MAD proposed. Each functional has its own relaxations. Of the checks against measurements that bear on such cells, r²SCAN+rVV10 passed none and missed 1, as the members' records say."}, {"for": ["n = 1 in 16 formula units, Ti₁₄Al₂O₃₁", "n = 1 in 8 formula units, Ti₆Al₂O₁₅"], "about": "DFT in VASP at 0 K, in small ordered cells, from structures that the learned potential PET-MAD proposed. Each functional has its own relaxations. Of the checks against measurements that bear on such cells, r²SCAN+rVV10 passed none and missed 1, as the members' records say. A doped cell is one arrangement in one shape of cell, either of which can decide the sign of a change."}], "members": [{"member": "n = 0", "note": "Its own record lists a doubt.", "r²SCAN+rVV10": 176.0, "PBEsol": 147.0, "LDA": 162.0}, {"member": "n = 1 in 16 formula units, Ti₁₄Al₂O₃₁", "note": "Its own record lists a doubt.", "r²SCAN+rVV10": 63.9, "PBEsol": 63.0, "LDA": 61.5}, {"member": "n = 1 in 8 formula units, Ti₆Al₂O₁₅", "note": "As the cell repeats, its added Al atoms form endless sheets of sites under 4.7 Å apart. Since the film keeps the shear of its dopants' order, lengths in its plane differ by up to 1.5% in r²SCAN+rVV10 from those of an unsheared film on that electrode, whose permittivity could differ by tens of percent. Its own record lists a doubt.", "r²SCAN+rVV10": 31.8, "PBEsol": 30.4, "LDA": 33.3}], "agreement": {"margin": 4.4, "all methods": {"on_each_member's_sign": {"agree": 3, "disagree": 0}, "on_each_pair's_order": {"agree": 3, "disagree": 0}}, "PBEsol against r²SCAN+rVV10": {"on_each_member's_sign": {"agree": 3, "disagree": 0}, "on_each_pair's_order": {"agree": 3, "disagree": 0}, "mean_difference": -10.4, "mean_absolute_difference_as_percent_of_the_mean_size": 11.5, "mean_absolute_difference_in_changes_between_members_as_percent_of_their_mean_size": 19.5}, "LDA against r²SCAN+rVV10": {"on_each_member's_sign": {"agree": 3, "disagree": 0}, "on_each_pair's_order": {"agree": 3, "disagree": 0}, "mean_difference": -4.97, "mean_absolute_difference_as_percent_of_the_mean_size": 6.6, "mean_absolute_difference_in_changes_between_members_as_percent_of_their_mean_size": 10.7}}}, {"quantity": "the gap, in eV", "methods_and_checks": [{"for": ["n = 0"], "about": "DFT in VASP at 0 K, in small ordered cells, from structures that the learned potential PET-MAD proposed. Each functional has its own relaxations, but for the hybrids and any G₀W₀, which are on the r²SCAN+rVV10 structures. Of the checks against measurements that bear on such cells, HSE06 passed 1 and missed none, as the members' records say."}, {"for": ["n = 1 in 16 formula units, Ti₁₄Al₂O₃₁", "n = 1 in 8 formula units, Ti₆Al₂O₁₅"], "about": "DFT in VASP at 0 K, in small ordered cells, from structures that the learned potential PET-MAD proposed. Each functional has its own relaxations, but for the hybrids and any G₀W₀, which are on the r²SCAN+rVV10 structures. Of the checks against measurements that bear on such cells, HSE06 passed 1 and missed none, as the members' records say. A doped cell is one arrangement in one shape of cell, either of which can decide the sign of a change."}], "members": [{"member": "n = 0", "note": "Its own record lists a doubt.", "r²SCAN+rVV10": 2.41, "PBEsol": 2.09, "LDA": 2.01, "HSE06": 3.59, "dielectric-dependent hybrid": 3.21}, {"member": "n = 1 in 16 formula units, Ti₁₄Al₂O₃₁", "note": "Its own record lists a doubt.", "r²SCAN+rVV10": 2.47, "PBEsol": 2.11, "LDA": 2.04, "HSE06": 3.66, "dielectric-dependent hybrid": 3.47}, {"member": "n = 1 in 8 formula units, Ti₆Al₂O₁₅", "note": "As the cell repeats, its added Al atoms form endless sheets of sites under 4.7 Å apart. Since the film keeps the shear of its dopants' order, lengths in its plane differ by up to 1.5% in r²SCAN+rVV10 from those of an unsheared film on that electrode, whose permittivity could differ by tens of percent. Its own record lists a doubt.", "r²SCAN+rVV10": 2.56, "PBEsol": 2.19, "LDA": 2.17, "HSE06": 3.81, "dielectric-dependent hybrid": 3.78}], "agreement": {"margin": 0.02, "all methods": {"on_each_member's_sign": {"agree": 3, "disagree": 0}, "on_each_pair's_order": {"agree": 2, "disagree": 0, "too_close_to_tell": 1}}, "PBEsol against r²SCAN+rVV10": {"on_each_member's_sign": {"agree": 3, "disagree": 0}, "on_each_pair's_order": {"agree": 2, "disagree": 0, "too_close_to_tell": 1}, "mean_difference": -0.35, "mean_absolute_difference_as_percent_of_the_mean_size": 14.1, "mean_absolute_difference_in_changes_between_members_as_percent_of_their_mean_size": 33.3}, "LDA against r²SCAN+rVV10": {"on_each_member's_sign": {"agree": 3, "disagree": 0}, "on_each_pair's_order": {"agree": 3, "disagree": 0}, "mean_difference": -0.407, "mean_absolute_difference_as_percent_of_the_mean_size": 16.4, "mean_absolute_difference_in_changes_between_members_as_percent_of_their_mean_size": 26.7}, "HSE06 against r²SCAN+rVV10": {"on_each_member's_sign": {"agree": 3, "disagree": 0}, "on_each_pair's_order": {"agree": 3, "disagree": 0}, "mean_difference": 1.21, "mean_absolute_difference_as_percent_of_the_mean_size": 48.7, "mean_absolute_difference_in_changes_between_members_as_percent_of_their_mean_size": 46.7}, "dielectric-dependent hybrid against r²SCAN+rVV10": {"on_each_member's_sign": {"agree": 3, "disagree": 0}, "on_each_pair's_order": {"agree": 3, "disagree": 0}, "mean_difference": 1.01, "mean_absolute_difference_as_percent_of_the_mean_size": 40.6, "mean_absolute_difference_in_changes_between_members_as_percent_of_their_mean_size": 280.0}}}]}